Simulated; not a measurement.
{"formula": "Am(HF)(BF4)2F", "space_group": "P2_1/m", "property": "electric field gradients and quadrupole couplings", "method": {"name": "r²SCAN", "program": "dft", "known_error": "In our tests on 74 crystals, none a known magnet or with a U, 83 quadrupole couplings lay typically 10% from the measured ones, but small ones can be far off, and in four salts with nearly degenerate d orbitals Fe's Mössbauer splittings were mostly 1.6 to 3 times too large."}, "notes": ["The gradients are for atoms at rest. Vzz is the tensor's principal value of largest size. A coupling is the size of eQVzz/h, for the isotope's tabulated quadrupole moment Q (Stone, IAEA, INDC(NDS)-0833, 2021). A site's number counts its element's sites in the structure's order.", "Spin–orbit coupling is left out, which can move the gradients at and beside Am. In our tests it moved some heavy elements' by next to nothing, and Bi's in Bi₂Se₃ by over half.", "The gradients are those of the magnetic state, whose order, uneven filling of the orbitals or slight distortion can give a site a gradient or an asymmetry that the structure's symmetry forbids. Where it makes a site's atoms differ, the largest is given. An NQR line leaves out the hyperfine field of that order, which would split it.", "Our tests had no ²H.", "The remaining notes are on the crystal's structure and ground state.", "Nearly all the compounds of Am from which the hull is built are copies of like elements' compounds, so a missing competing phase is likelier than usual.", "A partly filled 5f shell has several states in r²SCAN, and a calculation can end in one that is up to 0.1 eV per atom above the lowest, with another gap and another ranking of the magnetic orders. In our tests against measurement, r²SCAN bound trivalent americium too weakly, by about 0.8 eV for each Am atom, and tetravalent by 0.4. So it can make americium divalent where it really isn't.", "The ground state's moments on americium are the spins alone, without the orbital moments that spin–orbit coupling brings. In trivalent americium, the usual kind, the orbital moment cancels the spin, so americium may really have no moment.", "r²SCAN puts the filled 5f levels of americium too high and the empty ones too low, so the real gap may be much wider than r²SCAN's, as it was by 1.5 to 2 eV in our tests of three dioxides.", "The ground state's two gaps alone don't show whether spin–orbit coupling has inverted the bands.", "With spin–orbit coupling a gap in r²SCAN is usually too narrow, unless the bands are inverted, so it needn't be nearer the real one than the gap without.", "r²SCAN can choose the wrong magnetic order, or give one to a crystal that really has none."], "caution": "The crystal's structure or ground state is in some doubt; see the notes after the results.", "values": {"sites": {"Am": {"Vzz_1e21_V_per_m2": null}, "B1": {"Vzz_1e21_V_per_m2": -0.66, "asymmetry": 0.15, "Vzz_axis": "towards a neighbouring F", "isotope": "11B", "quadrupole_coupling_size_MHz": 0.643, "highest_NQR_line_MHz": 0.323}, "B2": {"Vzz_1e21_V_per_m2": -0.102, "asymmetry": 0.25, "Vzz_axis": "towards a neighbouring F", "isotope": "11B", "quadrupole_coupling_size_MHz": 0.101, "highest_NQR_line_MHz": 0.051}, "H": {"Vzz_1e21_V_per_m2": 3.11, "asymmetry": 0.03, "isotope": "2H", "quadrupole_coupling_size_MHz": 0.215, "highest_NQR_line_MHz": 0.163}, "F1": {"Vzz_1e21_V_per_m2": 6.27, "asymmetry": 0.34}, "F2": {"Vzz_1e21_V_per_m2": 15.9, "asymmetry": 0.12}, "F3": {"Vzz_1e21_V_per_m2": 15.0, "asymmetry": 0.03}, "F4": {"Vzz_1e21_V_per_m2": 16.7, "asymmetry": 0.07}, "F5": {"Vzz_1e21_V_per_m2": 15.2, "asymmetry": 0.22}, "F6": {"Vzz_1e21_V_per_m2": 20.6, "asymmetry": 0.19}, "F7": {"Vzz_1e21_V_per_m2": 16.8, "asymmetry": 0.03}, "F8": {"Vzz_1e21_V_per_m2": 16.1, "asymmetry": 0.04}}}, "structure": {"cell": {"a": 7.133, "b": 5.956, "c": 8.675, "beta": 113.04}, "sites": [["Am", "2e", 0.2338, 0.25, 0.1538], ["B", "2e", 0.4267, 0.25, 0.8095], ["B", "2e", 0.7418, 0.25, 0.5502], ["H", "2e", 0.9445, 0.25, 0.3597], ["F", "2a", 0, 0, 0], ["F", "2e", 0.2823, 0.25, 0.8841], ["F", "2e", 0.3365, 0.25, 0.6402], ["F", "2e", 0.5755, 0.25, 0.3958], ["F", "2e", 0.9225, 0.25, 0.5234], ["F", "2e", 0.9476, 0.25, 0.2496], ["F", "4f", 0.2644, 0.5583, 0.3583], ["F", "4f", 0.447, 0.5583, 0.1306]], "relaxed_in": "r²SCAN", "starting_structure": "a guess, made by putting other elements into another crystal's structure, with its cell estimated from like compounds, by learned potentials and a fit to DFT's volumes"}, "ground_state": {"method": "r²SCAN", "program": "dft", "energy_above_hull_meV_per_atom": 0, "magnetic_order": "ferromagnetic", "kind_of_order_is_decided_in_this_method": false}, "notes_on_the_results": {"notes": ["In 10²¹ V/m², Vzz comes out as +15.6 (asymmetry 0.66) at Am. That isn't given as a value, since the f shell may be partly filled, and this calculation can't be relied on for which of its orbitals are filled.", "By Löwdin's projections, B1's p orbital along the axis of Vzz holds 0.51 electrons, and the two across it 0.50 each on average; B2's p orbital along the axis of Vzz holds 0.51 electrons, and the two across it 0.50 each on average. These counts move charge from anions to cations, so they compare only between sites with like neighbours, and to about 0.03 electron. In our tests an imbalance of under 0.2 electron followed the gradient poorly.", "The remaining notes are on the crystal's structure and ground state.", "The magnetic order is undecided, since the lowest states are too close to rank with confidence."]}, "run_times": {"this_property": ["r²SCAN single point with electric field gradients (28 atoms, 120 k-points, spin-polarised): 35 s on 16 vCPUs (AMD EPYC).", "r²SCAN single point (28 atoms, 120 k-points, spin-polarised): 2.5 min on 16 vCPUs (Intel Xeon).", "Together these used 50 vCPU-minutes."]}}